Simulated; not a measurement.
{"formula": "K2PtAs2Se6", "space_group": "P-3", "property": "Bader charges", "method": {"name": "r²SCAN+rVV10, with Bader's analysis of the density", "program": "our DFT code", "known_error": "In our tests on over 100 crystals, our DFT code's and VASP's mean charges of an element differed by 0.01 e in the median, and by about 0.3 e at most, in perchlorates, where our DFT code's match a calculation with all the electrons."}, "notes": ["A Bader charge is not an oxidation state: in a salt it's usually smaller, and in an alloy it also counts how the atoms share the space.", "Our own script averages the atoms' charges, and gives any maximum of the density on a bond between two like atoms of a non-metal or metalloid to those atoms.", "The values leave out spin–orbit coupling."], "caution": "The crystal's structure or ground state is in some doubt; see the notes after the results.", "structure": {"cell": {"a": 6.823, "c": 7.28}, "sites": [["K", "2d", "1/3", "2/3", 0.4119], ["Pt", "1a", 0, 0, 0], ["As", "2d", "1/3", "2/3", 0.9598], ["Se", "6g", 0.0986, 0.3267, 0.7869]], "relaxed_in": "r²SCAN+rVV10", "starting_structure": "a calculated one, made by putting other elements into a structure from the Materials Project or the Crystallography Open Database and relaxing it with the learned potential PET-OMat"}, "values": {"mean_charges_e": {"K": 0.81, "Pt": 0.24, "As": 0.51, "Se": -0.48}, "mean_basin_volumes_Å3": {"K": 21.5, "Pt": 17.6, "As": 20.8, "Se": 31.8}}, "ground_state": {"method": "r²SCAN+rVV10", "program": "our DFT code", "energy_above_hull_meV_per_atom": 20, "magnetic_order": "none"}, "notes_on_the_results": {"notes": ["The remaining notes are on the crystal's structure and ground state.", "At its size, the gap in r²SCAN+rVV10 is typically 20 to 40% too narrow, by our tests, and can be under half the real one."]}, "run_times": {"this_property": ["Our DFT code, r²SCAN+rVV10 single point with Bader charges (11 atoms, 150 k-points): 35 s on 4 vCPUs (Intel Xeon)."]}}